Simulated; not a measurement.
{"formula": "Rh6AuZn5", "space_group": "Immm", "property": "optical response and colour of a metal", "method": {"name": "r²SCAN", "program": "dft", "known_error": "In our tests on 21 metals, its reflectance near 633 nm missed the measured one by 4 percentage points in the median, but by 19 to 28 in copper, TiN and AuAl₂, and in an earlier test by 38 in VN."}, "notes": ["The spectrum is that of independent particles, without local fields or spin–orbit coupling. The free electrons' damping isn't calculated, but taken as 0.1 eV. The transitions between bands are smeared by 0.1 eV, and their lifetimes, which would smooth peaks and dips, are left out.", "A reflectance is a flat surface's at normal incidence, and the colour is that of its mirror reflection in daylight. They and ε are means over polarisations. The film is free-standing and has that mean ε, and the sunlight is AM1.5G. The sphere is far smaller than the wavelength, and a value for a range is a mean over photon energy.", "The lowest plasmon is taken as the first energy at which ε₁ rises through zero with an ε₂ under 2, or under 5 if that zero is sharp. The strongest peak of energy loss can lie far higher. Over 8 eV ε₁ often grazes zero, so the plasmon can be many eV wide, and another zero could have counted. Its energy hasn't been tested against measurement."], "values": {"unscreened_plasma_energy_of_free_electrons_eV": 4.39, "least_unscreened_plasma_energy_over_polarisations_eV": 3.97, "polarisation_of_plasmon_and_onset": "along a", "lowest_plasmon_eV": 18.22, "interband_onset_eV": null, "reflectance_percent": {"450 nm": 55, "550 nm": 55, "633 nm": 56, "650 nm": 56}, "permittivity_at_633_nm": {"ε1": -3.4, "ε2": 18}, "interband_ε2": {"0.5 eV": 128, "0.75 eV": 60, "1 eV": 28, "1.25 eV": 18, "1.5 eV": 15, "2 eV": 18, "3 eV": 12, "5 eV": 6.1}, "plasmonic_quality_−ε1/ε2_at_633_nm": 0.19, "colour_CIELAB": {"L*": 79, "a*": 0, "b*": 0, "C*": 1}, "sunlight_absorbed_by_an_opaque_piece_percent": 34, "daylight_through_a_10_nm_film_percent": 26, "width_of_hyperbolic_range_eV": 0.0, "absorption_of_a_small_sphere_in_water_um2_per_um3": {"400 to 700 nm": 18, "700 to 1350 nm": 5.8}, "mean_interband_ε2_from_800_to_2500_nm": 41}, "structure": {"cell": {"a": 4.255, "b": 6.091, "c": 12.735}, "sites": [["Rh", "4g", 0, 0.2676, 0], ["Rh", "8l", 0, 0.2413, 0.3301], ["Au", "2b", 0, 0.5, 0.5], ["Zn", "2c", 0.5, 0.5, 0], ["Zn", "4i", 0, 0, 0.1616], ["Zn", "4j", 0.5, 0, 0.3299]], "relaxed_in": "r²SCAN", "starting_structure": "a calculated one from the Alexandria database"}, "ground_state": {"method": "r²SCAN", "program": "dft", "energy_above_hull_meV_per_atom": 68, "magnetic_order": "none"}, "notes_on_the_results": {"notes": ["The free electrons' plasma energy is 4.39 eV (5.1 along a, 4.0 along b and 4.0 along c). The plasmon is given for light polarised along a, where the crystal conducts best. That polarisation's ε₁ first rises through zero at 4.69 eV, but with an ε₂ of 5.2 that is too damped to count as a plasmon. The lowest zero that is sharp, or has little loss, is the plasmon at 18.22 eV.", "Up to 8 eV, the mean ε₂ of the transitions between bands has a local peak of 7.1 at 5.2 eV. For light polarised along a, the ε₂ of the transitions between bands is already over 1 at 0.3 eV, the lowest energy that is looked at, so no onset is given. A clear window, in which it stays under 1 just above the plasmon, is looked for only where the plasmon lies under 5 eV.", "At 633 nm, depending on the polarisation, it reflects 54% along a, 57% along b and 56% along c, a contrast of 4 points by the unrounded values.", "Between 0.5 and 5 eV, a small sphere of it in water absorbs with its most prominent peak at 4.31 eV, where its cross-section for each volume is 69 μm² per μm³ and ε is −1.4 + 5.6i for the polarisation that absorbs most. The sphere's plasmon needs ε₁ near −3.5 and a small ε₂.", "From 5.70 eV to 6.51 eV, ε₁ is negative for one polarisation and positive for another, and that is the widest of several such stretches. But to count as hyperbolic it has to be larger in size than ε₂ in both, and no such range is 0.05 eV wide. Within that stretch it comes nearest at 5.98 eV, where ε is 0.32 + 4.9i along a, −0.41 + 5.3i along b and 0.41 + 5.2i along c."]}, "run_times": {"this_property": ["r²SCAN single point with independent-particle optics (12 atoms, 360 k-points, 180-point k-mesh for the optics, 175 bands, k·p interpolation between the k-points): 4.5 min on 4 vCPUs (Intel Xeon)."]}}